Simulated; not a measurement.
{"formula": "C10H18N4O4S3", "space_group": "P-1", "property": "relaxed structure and formation energy", "method": {"name": "r²SCAN+rVV10", "program": "dft", "known_error": "On molecular and organic crystals with hydrogen in our tests, none with a Hubbard U, it put 14 formation energies 0.1 eV per atom below their measured enthalpies, and made volumes 5% too small, on average. Its competing phases and elements may have used any of our builds. Put on one zero, their energies agreed within 0.13 meV per atom in nine of ten, but about one magnetic run in fifty ended in another state."}, "notes": ["The hull is built from a list of measured and predicted phases of these elements, in the same method. Most of those were relaxed by a learned potential and then loosely by DFT, which in a few left the potential's cell as it was.", "The formation energy leaves out zero-point energy, which matters with so much hydrogen.", "The cohesive energy is relative to free atoms, and not to free molecules.", "An organic compound can lie far above the hull and still keep, since its bonds change only over high barriers.", "The groups are judged by their atoms' distances, and leave out bonds to metals.", "A label such as C1 counts that element's sites, in the structure's order.", "The formation energy is relative to graphite, H₂ molecules, O₂ molecules, N₂ molecules and orthorhombic S₈.", "Our list of phases has no other structure of this formula, so none was compared.", "In a crystal of molecules, the gap in r²SCAN+rVV10 was typically 35 to 45% narrower than by G₀W₀ in our tests."], "structure": {"cell": {"a": 5.627, "b": 11.078, "c": 13.908, "alpha": 113.97, "beta": 102.62, "gamma": 89.79}, "sites": [["C", "2i", 0.017, 0.1583, 0.4896], ["C", "2i", 0.1508, 0.334, 0.9902], ["C", "2i", 0.1296, 0.9317, 0.734], ["C", "2i", 0.2399, 0.4202, 0.3732], ["C", "2i", 0.1804, 0.8984, 0.055], ["C", "2i", 0.239, 0.0919, 0.463], ["C", "2i", 0.2124, 0.7805, 0.9586], ["C", "2i", 0.2699, 0.7259, 0.3063], ["C", "2i", 0.4493, 0.3087, 0.2321], ["C", "2i", 0.4513, 0.3512, 0.8103], ["H", "2i", -0.0378, 0.8895, 0.7403], ["H", "2i", 0.0453, 0.304, 0.9074], ["H", "2i", 0.0586, 0.4013, 0.3188], ["H", "2i", -0.0093, 0.9224, 0.044], ["H", "2i", 0.1121, 0.0323, 0.7401], ["H", "2i", 0.1903, -0.0072, 0.3979], ["H", "2i", 0.2643, 0.4261, 0.0159], ["H", "2i", 0.2679, 0.2581, -0.0028], ["H", "2i", 0.2687, 0.3415, 0.4013], ["H", "2i", 0.2545, 0.5157, 0.4418], ["H", "2i", 0.2253, 0.8787, 0.1275], ["H", "2i", 0.3471, 0.1489, 0.4367], ["H", "2i", 0.2808, 0.9312, 0.798], ["H", "2i", 0.2983, 0.9836, 0.0671], ["H", "2i", 0.3498, 0.0848, 0.5351], ["H", "2i", 0.3375, 0.2582, 0.7821], ["H", "2i", 0.3401, 0.4336, 0.8352], ["H", "2i", 0.3992, 0.6402, 0.1217], ["O", "2i", 0.1831, 0.7911, 0.2573], ["O", "2i", 0.2023, 0.7246, 0.3934], ["O", "2i", 0.3339, 0.2053, 0.2098], ["O", "2i", 0.3867, 0.675, 0.8216], ["N", "2i", 0.0135, 0.2063, 0.5905], ["N", "2i", 0.4296, 0.4257, 0.3169], ["N", "2i", 0.3716, 0.798, 0.9106], ["N", "2i", 0.4505, 0.6442, 0.2777], ["S", "2i", 0.0461, 0.6274, 0.9167], ["S", "2i", 0.2157, 0.8285, 0.6102], ["S", "2i", 0.3983, 0.4315, 0.6458]], "relaxed_in": "r²SCAN+rVV10", "before_relaxation": {"source": "a measured one from the Crystallography Open Database", "space_group": "P-1", "cell": {"a": 5.936, "b": 11.258, "c": 13.729, "alpha": 113.67, "beta": 98.62, "gamma": 91.95}, "sites": [["C", "2i", 0.0033, 0.1574, 0.4797], ["C", "2i", 0.1158, 0.3323, 0.9942], ["C", "2i", 0.156, 0.9522, 0.7425], ["C", "2i", 0.1961, 0.4277, 0.3767], ["C", "2i", 0.2054, 0.8984, 0.0481], ["C", "2i", 0.215, 0.0962, 0.447], ["C", "2i", 0.2457, 0.7793, 0.9534], ["C", "2i", 0.2623, 0.7203, 0.3075], ["C", "2i", 0.4107, 0.3121, 0.2373], ["C", "2i", 0.4579, 0.3588, 0.8097], ["H", "2i", 0.01, 0.91, 0.747], ["H", "2i", 0.043, 0.302, 0.924], ["H", "2i", 0.046, 0.425, 0.333], ["H", "2i", 0.048, 0.92, 0.028], ["H", "2i", 0.115, 0.032, 0.737], ["H", "2i", 0.178, 0.01, 0.401], ["H", "2i", 0.203, 0.411, 0.019], ["H", "2i", 0.208, 0.261, 0.003], ["H", "2i", 0.21, 0.364, 0.406], ["H", "2i", 0.215, 0.509, 0.443], ["H", "2i", 0.224, 0.886, 0.114], ["H", "2i", 0.274, 0.136, 0.411], ["H", "2i", 0.285, 0.95, 0.787], ["H", "2i", 0.314, 0.969, 0.057], ["H", "2i", 0.317, 0.101, 0.512], ["H", "2i", 0.392, 0.269, 0.795], ["H", "2i", 0.398, 0.424, 0.835], ["H", "2i", 0.418, 0.635, 0.128], ["O", "2i", 0.1808, 0.7765, 0.2561], ["O", "2i", 0.2013, 0.7248, 0.3995], ["O", "2i", 0.302, 0.2116, 0.2172], ["O", "2i", 0.4245, 0.673, 0.8175], ["N", "2i", 0.0082, 0.2128, 0.5815], ["N", "2i", 0.3864, 0.4289, 0.319], ["N", "2i", 0.4042, 0.7958, 0.9052], ["N", "2i", 0.4379, 0.6433, 0.2817], ["S", "2i", 0.0855, 0.6309, 0.9141], ["S", "2i", 0.2285, 0.8453, 0.6143], ["S", "2i", 0.4412, 0.4335, 0.6439]]}}, "values": {"formation_energy_eV_per_atom": -0.194, "energy_above_hull_meV_per_atom": 290, "cohesive_energy_eV_per_atom": 4.27, "band_gap_eV": 3.99, "gap_is_direct": false, "least_direct_gap_eV": 4.03, "density_g_per_cm3": 1.53, "volume_Å3_per_atom": 9.87, "magnetic_order": "none", "covalent_groups_of_non_metals_per_formula_unit": {"C10H18N4O4S3": 1}, "dimensions_of_bonding": 0, "is_polar": false, "nearest_neighbours_Å": {"C–H": 1.09, "C–O": 1.21, "C–N": 1.29, "N–S": 1.68, "C–S": 1.74}, "neighbours": {"C1 and C7": "1 N at 1.29 Å, 1 C at 1.49 Å (N–C–C 115 to 116°) and 1 S at 1.74 to 1.75 Å", "C2 and C3": "3 H at 1.09 Å and 1 S at 1.81 Å", "C4 and C10": "3 H at 1.09 Å and 1 N at 1.47 Å", "C5 and C6": "3 H at 1.09 Å and 1 C at 1.49 Å", "C8": "2 O at 1.21 and 1.35 Å and 1 N at 1.37 Å", "C9": "2 O at 1.21 and 1.36 Å and 1 N at 1.38 Å", "H1, H2, H3, H4, H5, H6, H7, H8, H9, H10, H11, H12, H13, H14, H15, H16, H17 and H18": "1 C at 1.09 Å", "O1 and O3": "1 C at 1.21 Å", "O2 and O4": "1 C at 1.35 to 1.36 Å and 1 N at 1.44 Å (C–O–N 111°)", "N1 and N3": "1 C at 1.29 Å and 1 O at 1.44 Å (C–N–O 109 to 110°)", "N2 and N4": "2 C at 1.37 to 1.47 Å (115 to 116° apart) and 1 S at 1.68 to 1.70 Å", "S1 and S2": "2 C at 1.74 to 1.81 Å (102 to 103° apart)", "S3": "2 N at 1.68 and 1.70 Å (106° apart)"}, "lowest_mixture_of_other_formulas": [{"formula": "(NH4)2CO3·H2O", "space_group": "Pnma", "share_of_atoms": 0.436, "formation_energy_eV_per_atom": -0.855, "structure_is_from": "OQMD"}, {"formula": "C", "share_of_atoms": 0.231}, {"formula": "(NH4)2S5", "space_group": "P2_1/c", "share_of_atoms": 0.192, "formation_energy_eV_per_atom": -0.3, "structure_is_from": "the Materials Project"}, {"formula": "(NH4)2S", "space_group": "Fm-3m", "share_of_atoms": 0.141, "formation_energy_eV_per_atom": -0.377, "structure_is_from": "OQMD"}], "energy_above_that_mixture_meV_per_atom": 290}, "measured": ["The calculation began from the structure of COD 2003769 (Ammon et al., Acta Crystallographica C, 1995, doi:10.1107/S0108270195000795)."], "notes_on_the_results": {"notes": ["DFT reaches this structure both by itself and after a learned potential has taken the relaxation's first steps. No distortion of lower symmetry was looked for, except any that an order of spins or orbitals brings, so the crystal may be unstable against one.", "Its volume ends 7% smaller than in the measured structure from which it began. The calculation leaves out thermal and zero-point expansion.", "The strongest bonds, judged by their lengths, form separate C₁₀H₁₈O₄N₄S₃ groups, and the shortest contact between those is H–O at 2.18 Å. Between atoms other than H it is N–S at 3.04 Å.", "No moments survive from a start with parallel spins.", "The band gap is indirect, from Γ to the zone-boundary point k = (0, 0.5, 0). The least direct gap lies at a point near k = (0, 0.33, 0). Here k is in the reciprocal axes of the conventional cell."]}, "run_times": {"relaxation_and_ground_state": ["The learned potential PET-MAD, first guess at the structure, which DFT may not use (78 atoms): 72 s on 4 vCPUs (AMD EPYC).", "r²SCAN+rVV10 single point, 2 runs (78 atoms, 16 k-points, spin-polarised): 20 to 30 s each on 16 vCPUs.", "r²SCAN+rVV10 relaxation, 4 runs (78 atoms): from 9 s (12 k-points, 2 steps) to 44 s (16 k-points, 15 steps) on 16 vCPUs (AMD EPYC), summing to 1.7 min.", "r²SCAN+rVV10 single point with band energies, 2 runs (78 atoms, 16 k-points): 33 s (bands at 86 k-points) and 39 s (bands at 45 k-points) on 16 vCPUs.", "Together these used 64 vCPU-minutes."]}}